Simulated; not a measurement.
{"formula": "LaGaBr4", "space_group": "C2/m", "property": "effective masses", "method": {"name": "r²SCAN+rVV10 without spin–orbit coupling or phonons, as the bare bands' conductivity masses, averaged over each edge's carriers at 300 K", "program": "The DFT code and BoltzTraP2 26.3.1", "known_error": "In our tests against HSE06 with spin–orbit coupling, r²SCAN's mean masses were 8% off for the electrons of 12 semiconductors and 13% off for the holes of nine, which were mostly too light."}, "notes": ["The layers lie in the bc plane.", "A carrier's mass is the harmonic mean over directions.", "The distance to the next band is the least at one k-point, among the states within 0.1 eV of the edge.", "Values are capped at 50 mₑ. A heavier mass is only rough, and the interpolation's noise can make it far too light.", "Coordinates of k are in the reciprocal axes of the conventional cell.", "The remaining notes are on the crystal's structure and ground state.", "The gap of a halide in r²SCAN+rVV10 is typically 25 to 35% too narrow, by our tests."], "values": {"electron_mass_mₑ": 2.1, "electron_masses_by_direction_mₑ": {"along a": 1.1, "along b": 2.1, "normal to the ab plane": "over 50"}, "electron_mass_within_layers_mₑ": 3.7, "electron_density_of_states_mass_mₑ": 3.1, "effective_density_of_conduction_states_at_300_K_per_cm3": 1.4e+20, "conduction_bottom_at": "zone-boundary point k = (1, 0, 0)", "distance_to_the_next_conduction_band_eV": 0.19, "hole_mass_mₑ": 1.6, "hole_masses_by_direction_mₑ": {"along c": 0.6, "along b": 4.2, "normal to the bc plane": 34}, "hole_mass_within_layers_mₑ": 1.1, "hole_density_of_states_mass_mₑ": 5.2, "effective_density_of_valence_states_at_300_K_per_cm3": 3e+20, "valence_top_at": "zone-boundary point k = (0.5, 0.5, 0)", "distance_to_the_next_valence_band_eV": 1.15}, "structure": {"cell": {"a": 12.182, "b": 4.52, "c": 7.889, "beta": 102.74}, "sites": [["La", "2a", 0, 0, 0], ["Ga", "2d", 0, 0.5, 0.5], ["Br", "4i", 0.127, 0, 0.3552], ["Br", "4i", 0.37, 0, 0.1081]], "relaxed_in": "r²SCAN+rVV10", "starting_structure": "a calculated one from the Alexandria database"}, "ground_state": {"method": "r²SCAN+rVV10", "program": "dft", "energy_above_hull_meV_per_atom": 144, "magnetic_order": "none"}, "notes_on_the_results": {"notes": ["Electrons, whose edge lies at the zone-boundary point k = (1, 0, 0): 1.08 mₑ along a, 2.10 along b and 110 normal to the ab plane, with a harmonic mean of 2.13. Within the layers the mass runs from 2.10 mₑ along b to 17.4 along c, with a harmonic mean of 3.74. Their density-of-states mass, with all bands and valleys, is 3.12 mₑ. At the edge's own wavevector, the next band lies 0.29 eV higher. Among the states within 0.1 eV of the edge, that vertical distance falls to about 0.19 eV."]}, "run_times": {"this_property": ["r²SCAN+rVV10 single point with band energies (6 atoms, 50 k-points, bands at 85 k-points): 10 s on 4 vCPUs (Intel Xeon).", "r²SCAN+rVV10 single point with band energies, 4 runs (6 atoms, 50 k-points): from 7 s (bands at 264 k-points) to 12 s (bands at 320 k-points) on 16 vCPUs (Intel Xeon), summing to 38 s.", "BoltzTraP2, band interpolation and Boltzmann transport (6 atoms, 7 bands, 611 irreducible k-points): 9 s on 4 vCPUs (AMD EPYC).", "Together these used 11 vCPU-minutes."]}}